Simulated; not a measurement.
{"formula": "CaTa2O6", "space_group": "Pm-3", "property": "large polarons", "method": {"name": "r²SCAN, by Fröhlich's model and Feynman's solution of it, from the band masses, the Born charges and the vibrations at Γ", "program": "dft", "known_error": "In our tests on six simple semiconductors and halides, the electrons' coupling lay within 20% of the value that follows from measurements in five (listed by Devreese, arXiv:cond-mat/0004497) and was half of it in CuCl (whose measured phonon we took from memory), and holes, edges of d or f bands and compounds of Pb, Bi or Po weren't tested."}, "notes": ["Spin–orbit coupling is left out. Where the edge is made of the p, d or f levels of Ta, it can change a mass severalfold, and the other values change with the mass.", "Masses are in electron masses, at the polar phonons' energy from each band edge, and α is the Fröhlich coupling. The model leaves out short-range forces, which can trap a carrier whatever its α.", "The remaining notes are on the crystal's structure and ground state.", "A real form can lie above another if it is made at high pressure or temperature. DFT can also misrank two forms, as r²SCAN puts rutile above anatase, and hcp Co above bcc.", "The gap in r²SCAN is typically 20 to 30% too narrow, by our tests.", "With spin–orbit coupling a gap in r²SCAN is usually too narrow, so it needn't be nearer the real one than the gap without."], "caution": "Some of these results are doubtful; see the notes after them.", "structure": {"cell": {"a": 7.781}, "sites": [["Ca", "1a", 0, 0, 0], ["Ca", "3c", 0, 0.5, 0.5], ["Ta", "8i", 0.2508, 0.2508, 0.2508], ["O", "12j", 0, 0.2227, 0.2747], ["O", "12k", 0.5, 0.2896, 0.2173]], "relaxed_in": "r²SCAN", "starting_structure": "a calculated one from the Materials Project"}, "values": {"electron_frohlich_coupling": null, "electron_polaron_binding_meV": null, "electron_polaron_mass_m_e": null, "hole_frohlich_coupling": null, "hole_polaron_binding_meV": null, "hole_polaron_mass_m_e": null, "mean_longitudinal_polar_phonon_meV": null}, "ground_state": {"method": "r²SCAN", "program": "dft", "energy_above_hull_meV_per_atom": 87, "magnetic_order": "none"}, "notes_on_the_results": {"notes": ["A vibration at Γ is imaginary, at 87i cm⁻¹, so the crystal would distort. That vibration's kinetic energy is 52% Ca and 40% O.", "ε∞ is 4.90. What follows is for the undistorted crystal, and leaves out any vibration that stays imaginary with the long wave's own field. By the others, 1/ε∞ − 1/ε₀, as a mean over directions, is 0.226, which is over 1/ε∞, as it can be only in an unstable crystal. The longitudinal polar modes that screen most lie between 8 and 105 meV. One mean stands for them only roughly. Of all this, only ε∞ counts as a value.", "Electrons, at Γ: the conductivity mass is 0.56, and α uses ⟨√m⟩² = 0.66, over 3 bands. Summed over the polar modes, α is 3.02, and with a mean phonon of 60 meV the length √(ħ/2mω) is 9.8 Å. The polaron is bound by 190 meV, and its mass is 1.2. With the band's anisotropy, the coupling is taken to add to the polaron's mass as α = 3.48 would in a round band. The bands' mixing, which is left out, would make the polaron heavier. By direction and band, the masses run from about 0.33 to 6.1 or more, so one mass stands for them only roughly. None of these numbers for the electrons counts as a value, since the crystal would distort.", "Holes, at Γ: the conductivity mass is 4.0, and α uses ⟨√m⟩² = 3.0, over 3 bands. Summed over the polar modes, α is 6.45, and with a mean phonon of 60 meV the length √(ħ/2mω) is 4.6 Å. The polaron is bound by 442 meV, and its mass is 38. The bands' mixing, which is left out, would make the polaron heavier. By direction and band, the masses run from about 1.5 to 8.9 or more, so one mass stands for them only roughly. The polaron's binding and mass are unsure, since so strongly coupled a carrier may well trap itself and hop, which a large polaron's model doesn't describe. None of these numbers for the holes counts as a value, since the crystal would distort.", "The remaining notes are on the crystal's structure and ground state.", "The crystal lies 87 meV per atom above another structure of this formula, a measured one (COD 9012587) in space group Pnma.", "The ground state's band edges weren't searched for again with spin–orbit coupling, so its gap with that may be too wide."]}, "run_times": {"this_property": ["r²SCAN DFPT Γ-point phonons, permittivity and Born charges with their ground state (36 atoms, 32 k-points, 144-point k-mesh for the field's response in a reduced basis): 3.9 min on one H100 GPU.", "r²SCAN single point with band energies (36 atoms, 3×3×3 k-mesh, bands at 56 k-points): 13 s on 16 vCPUs (AMD EPYC).", "Together these used 3.5 vCPU-minutes and 3.9 min of an H100."]}}